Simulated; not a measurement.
{"formula": "Ca2Ni2In", "space_group": "C2/c", "property": "electric field gradients and quadrupole couplings", "method": {"name": "r²SCAN", "program": "our DFT code", "known_error": "In our tests on 74 crystals, 83 quadrupole couplings of various elements lay typically 10% from the measured ones, and within 25% four times in five, though small ones can be far off."}, "notes": ["The gradients are for atoms at rest. Vzz is the tensor's principal value of largest size. A coupling is the size of eQVzz/h, for the isotope's tabulated quadrupole moment Q (Stone, IAEA, INDC(NDS)-0833, 2021).", "Spin–orbit coupling is left out, which can move the gradients at and beside In. In our tests it moved some heavy elements' by next to nothing, and Bi's in Bi₂Se₃ by over half.", "The gradient at Ni is less sure than the known error says. In our repeats of gradients over 0.3 × 10²¹ V/m² that passed our other checks, our DFT code's and VASP's sizes differed by over a quarter at 17 of 48 sites of Ni and 12 of 44 of Ir, against 4% of all others."], "caution": "Some of these results are doubtful; see the notes after them.", "structure": {"cell": {"a": 9.669, "b": 5.672, "c": 7.815, "beta": 103.37}, "sites": [["Ca", "8f", 0.1477, 0.1405, 0.147], ["Ni", "8f", 0.1445, 0.3517, 0.5032], ["In", "4e", 0, 0.6282, 0.25]], "relaxed_in": "r²SCAN", "starting_structure": "a calculated one, made by putting other elements into a structure from the Materials Project or the Crystallography Open Database and relaxing it with the learned potential PET-OMat"}, "values": {"sites": {"Ca": {"Vzz_1e21_V_per_m2": 2.38, "asymmetry": 0.77, "isotope": "43Ca", "quadrupole_coupling_size_MHz": 2.34, "highest_NQR_line_MHz": 0.471}, "Ni": {"Vzz_1e21_V_per_m2": 0.73, "asymmetry": 0.4, "isotope": "61Ni", "quadrupole_coupling_size_MHz": 2.85, "highest_NQR_line_MHz": 1.46}, "In": {"Vzz_1e21_V_per_m2": -6.95, "asymmetry": 0.2, "Vzz_axis": "towards a neighbouring Ni", "isotope": "115In", "quadrupole_coupling_size_MHz": 130, "highest_NQR_line_MHz": 21.5}}}, "ground_state": {"method": "r²SCAN", "program": "our DFT code", "energy_above_hull_meV_per_atom": 32, "magnetic_order": "none"}, "notes_on_the_results": {"notes": ["By Löwdin's projections, In's p orbital along the axis of Vzz holds 0.91 electrons, and the two across it 0.92 each on average. These counts move charge from anions to cations, so they compare only between sites with like neighbours, and to about 0.03 electron. In our tests an imbalance of under 0.2 electron followed the gradient poorly.", "At Ca and Ni, a coarser mesh of k-points may change the gradient by up to a quarter, or by 0.04 × 10²¹ V/m² where it is small."]}, "run_times": {"this_property": ["Our DFT code, r²SCAN single point with electric field gradients, 2 runs (10 atoms): 25 s (968 k-points) and 44 s (1,920 k-points) on 16 vCPUs (AMD EPYC).", "Our DFT code, r²SCAN single point (10 atoms, 450 k-points): 21 s on 16 vCPUs (AMD EPYC).", "Together these used 24 vCPU-minutes."]}}